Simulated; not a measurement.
{"fragment": "TiF2", "formula": "TiF2", "face": "C49-TiSi₂(021)", "about": "Part of a network of reactions for the thermal atomic layer deposition of TiSi2 on itself. The slab was cut from the crystal at rev-vdW-DF2's lattice (a = 3.537, b = 13.585, c = 3.572 Å), and is 8.6 Å thick, with its lowest 56% of atoms held and Si outermost. In rev-vdW-DF2 it had the lowest surface energy, by only 0.1%, of 34 endings of 9 low-index faces that aren't polar, each in its smallest cell, at chemical potentials midway between those of the film's equilibria with its two neighbouring solids. In rev-vdW-DF2's tests of this slab with Cl, CO and an adatom, a finer k-mesh than the energies' moved an energy of adsorption by up to 0.010 eV (0.7%), a wider cell (where the site was the same) by 0.01 eV (0.8%), and more held layers by 0.04 eV (3.3%), where the percentages are of those energies' mean size. By rev-vdW-DF2's static energies this ending would take up more Si even at the film's Si-poor limit, so a lone fragment here binds to a face that would probably be partly covered. The solid TiSi2 of a cycle's reactions is the usual form, against which this one's static energy is -0.015 eV an atom in rev-vdW-DF2. The film is taken to be this form of the crystal, though it may grow in another, or be amorphous.", "method": "Plane-wave PAW DFT. rev-vdW-DF2 made the structures and vibrations, from starts that learned potentials proposed, and r²SCAN+rVV10, optB88-vdW and RPBE are single points on those structures. optB88-vdW is close kin to rev-vdW-DF2, so their agreement shows little, and RPBE has no dispersion, so it binds large fragments too weakly. A star marks what is adsorbed. Each fragment is alone in its cell on a clean face, where a film that grows is crowded and rough. Energies are electronic, with no zero-point energy unless they say so. The slab is Ti30Si60, with its lowest 50 atoms held, in a cell of 1.36 nm² by 25 Å, with a dipole correction. Its k-mesh is 2×2 shifted for structures and 3×3 for energies, which are extrapolated from a Gaussian smearing of 0.2 eV. Each energy had a search for lower electronic states. rev-vdW-DF2's also tested for a magnet, and the other methods have spin only where it found one. Free molecules and solids were relaxed in rev-vdW-DF2 too, in cells and meshes of their own, and each method has one cutoff for them and the slab. Atoms count as bonded within 1.22 times the sum of their covalent radii plus 0.1 Å, and hollows of different stacking aren't told apart. Wavenumbers are with the slab held still, so by the reduced mass the stretch of a bond to one of its atoms is too low, by up to about half where that atom is much the lighter.", "search": "The learned potential PET-MAD relaxed 112 starts, which were made by docking it at random sites. It then tried 64 changes to the lowest. Another learned potential relaxed 144 more starts. DFT relaxed 5 of the proposed structures.", "known_errors": ["Against 9 binding energies of H, O and small molecules on Ru, Rh and Ir, derived from measurements, the mean absolute error was 0.33 eV (29% of the mean size) in rev-vdW-DF2, 0.49 (43%) in r²SCAN+rVV10, 0.33 (29%) in optB88-vdW and 0.29 (25%) in RPBE. In rev-vdW-DF2, all of them were too strong. RPBE's error is mostly that of NH₃ and two alkanes, which it binds too weakly or not at all. In rev-vdW-DF2, 7 differences between them of over 0.2 eV (0.61 on average) were 25% off, and 100% had the right sign. So rev-vdW-DF2 missed our pass mark (0.2 eV and 25%, with differences under 50% off and 85% right in sign). Trends between faces are barely tested. No measured case had a halogen, a precursor or a large ligand, or was on Mo or a compound.", "In all 26 whole reactions that were checked against tabulated enthalpies (of metal halides, carbonyls and RuO₄), all four methods put the way from the gaseous precursor to the film too far uphill, by a mean 1.6 to 1.9 eV a molecule (47% to 57% of the mean size). Their spread doesn't show this error, and how it's shared among the steps is unknown.", "A random 75 early fragments were searched again, about three times as hard and from another seed. In rev-vdW-DF2 that found a state over 0.1 eV lower (3% of a mean formation energy) in 6 of them, by at most 0.8 eV. The larger ones among them had had about 50 to 65 starts on PET-MAD, where later ones have 112."], "first_starts_that_became_something_else_on_PET-MAD": {"TiF* + F*": 8}, "formation_energy_eV": {"reaction": "Ti(solid) + 2 HF(g) → TiF2* + H2(g)", "rev-vdW-DF2": -4.01, "r²SCAN+rVV10": -4.33, "optB88-vdW": -4.2, "RPBE": -3.47, "range": "0.86 eV, 21% of their mean size (0.32 eV without RPBE)", "signs": "agree"}, "in_rev-vdW-DF2": {"bonded": "Ti to 3 Si and 3 Ti; F to 1 Ti", "bonds_to_the_slab_Å": {"Ti1–Si(s)": [2.5, 2.53, 2.75], "Ti1–Ti(s)": [3.1, 3.31, 3.38], "F2–Ti(s)": [2.01]}, "own_bonds_Å": {"Ti1–F2": 1.93, "Ti1–F3": 1.78}, "bader_charge_e": 0.25, "bader_charges_e": {"Ti1": 1.61, "F2": -0.73, "F3": -0.62}, "work_function_eV": {"clean": 4.95, "with_it": 5.15}, "d_band_centre_of_the_bonded_atoms_when_clean_eV": 1.01, "largest_move_of_a_slab_atom_Å": 1.24, "wavenumbers_cm-1": "70 102 141 154 199 218 356 472 692", "poses_and_their_eV_above_it_on_the_structures_mesh": [["Ti to 3 Si and 3 Ti; F to 1 Ti", 0.0], ["Ti to 3 Si and 3 Ti; F to 2 Ti", 0.16], ["Ti to 3 Si", 0.25]], "structure_Å": "Ti1 0.00 0.00 0.87; F2 1.93 -0.11 0.87; F3 -0.52 0.29 2.54; Si(s) -0.09 0.18 -1.88; Ti(s) -1.89 -1.77 -1.31; Ti(s) -0.26 2.70 -1.02; Ti(s) 2.45 0.47 -0.98; Si(s) -2.08 0.75 -0.36; Si(s) 0.11 -2.43 0.29"}, "notes_on_the_results": {"doubts": ["It moves an atom of the slab by 1.24 Å, so it doesn't simply lie on the face as that was cut."]}, "run_times": ["a search for a fragment's poses with the learned potential PET-MAD (93 atoms): 477 s on 16 vCPUs (AMD EPYC).", "relaxations with a learned potential, and not DFT (93 atoms): 16 s on one shared H100.", "rev-vdW-DF2 relaxation of a slab, 6 runs (90 to 93 atoms): 52 to 370 s each on 16 vCPUs (AMD EPYC, Intel Xeon).", "rev-vdW-DF2 single point on a slab, with a search for lower electronic states, 3 runs (90 to 93 atoms): 31 to 283 s each on 16 vCPUs (AMD EPYC, Intel Xeon).", "r²SCAN+rVV10 single point on a slab, with a search for lower electronic states, 2 runs (90 to 93 atoms): 119 to 120 s each on 16 vCPUs (AMD EPYC).", "optB88-vdW single point on a slab, with a search for lower electronic states, 2 runs (90 to 93 atoms): 33 to 523 s each on 16 vCPUs (AMD EPYC, Intel Xeon).", "RPBE single point on a slab, with a search for lower electronic states, 2 runs (90 to 93 atoms): 34 to 44 s each on 16 vCPUs (AMD EPYC).", "rev-vdW-DF2 force constants of an adsorbate by finite differences in the DFT code (93 atoms): 627 s on 16 vCPUs (Intel Xeon)."]}